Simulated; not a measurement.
{"material": "monolayer PtSe₂ on Ta₂Se", "family": "contacts to monolayer semiconductors", "design": {"channel": "PtSe2", "contact": "Ta2Se", "face": null}, "system": "monolayer PtSe₂ on Ta₂Se", "channel": "PtSe₂", "contact": "Ta₂Se", "contact_structure": "tetragonal", "contact_face": "(001)", "method": "One unstrained sheet on a slab of the contact, relaxed in r²SCAN+rVV10 by our DFT code, with 0.1 eV of Gaussian smearing, from a structure that the learned potential PET-MAD had chosen and relaxed. The free sheet's HSE06 band edges, with spin–orbit shifts from r²SCAN in VASP, are placed by the electrostatic potential at the sheet's innermost atoms. The values are the cells' weighted mean.", "check_against_measurements": {"summary": "Against published spectra of 18 monolayers on clean conductors (such as those of Bruix et al.), hole barriers were 0.20 eV off (root mean square, and 0.64 at worst), and the change from one channel to another 0.13 eV off, while three monolayer transistors' electron barriers (Xing et al. and Liu et al.) were 0.16 to 0.63 eV under the calculated ones. The change from one contact to another is much less sure: in those spectra it was 0.23 eV off, no better than predicting no change (0.20), and in devices, mostly of thicker flakes that were calculated as one sheet, it was 0.34 eV off against 0.42, a gain that rests on one laboratory's series, with only 5 of 14 large calculated changes measured at half their size or more. One more measured contact gave no result, as its relaxation didn't settle. A later comparison, with one spectrum each of MoSSe, WSSe, PtTe₂, phosphorene, arsenene and PbI₂ (such as that of Sakano et al.), was worse: their hole barriers were 0.38 eV off (0.73 for phosphorene), and a change of channel 0.41 eV, against 0.73 for predicting none. Beyond those, only the dichalcogenides of Mo and W, PtSe₂, InSe and GaSe were compared. The other properties, the metallic compounds and most of the other contacts weren't.", "properties": {"electron barrier": {"bar": "missed, with an error of 0.23 eV in a change of contact in spectra, against 0.20 for predicting no change, though it met the bar in devices and, over all the spectra, for a change of channel", "least_change_taken_as_resolved": "0.45 eV"}, "hole barrier": {"bar": "missed, with an error of 0.23 eV in a change of contact in spectra, against 0.20 for predicting no change, though it met the bar in devices and, over all the spectra, for a change of channel", "least_change_taken_as_resolved": "0.45 eV"}}, "failed": {"a barrier's change between two contacts, against spectra": "an error in a change of 0.23 eV, against a bar of 0.40 and 0.20 for predicting no change, though it beat that against devices"}}, "limits": "This is an ideal, clean and static contact to an undoped sheet, unlike a metal that is evaporated straight onto one. The free sheet's edges are moved rigidly, which leaves out the contact's screening of the gap and the mixing of their states. Barriers read from transistors can be far lower. Only pure Fe, Co and Ni have spin, and no charge density wave is looked for, though a contact's free top layer can relax into one. The sheet can shift one thin slab's work function by up to about 0.3 eV.", "definitions": "The electron barrier is the sheet's conduction edge less the Fermi level, and the hole barrier the Fermi level less its valence edge. The spacing is between the two facing planes of atoms. The work of separation parts the two without letting either relax.", "free_sheet": {"structure": "1T", "lattice_A": [3.684, 3.684], "ionisation_energy_eV": 5.874, "electron_affinity_eV": 4.133}, "values": {"electron_barrier_eV": 0.407, "hole_barrier_eV": 1.334, "work_function_of_slab_underside_eV": 3.775, "vacuum_level_change_on_adding_sheet_eV": 0.76, "rigid_work_of_separation_J_per_m2": 0.36, "spacing_between_outer_planes_A": 3.235}, "cells": [{"contact_thickness": "1 layer", "contact_strains": [0.0027, -0.0352], "area_A2": 164.59, "weight": 0.53, "values": {"electron_barrier_eV": 0.422, "hole_barrier_eV": 1.32, "work_function_of_slab_underside_eV": 3.709, "vacuum_level_change_on_adding_sheet_eV": 0.839, "rigid_work_of_separation_J_per_m2": 0.374, "spacing_between_outer_planes_A": 3.221}, "largest_force_eV_per_A": 0.016, "structure_from_learned_potential": {"cell_A": [[-1.842, 9.572, 0.0], [-16.58, -3.191, 0.0], [0.0, 0.0, 27.286]], "symbols": ["Pt", "Se", "Se", "Pt", "Se", "Se", "Pt", "Se", "Se", "Pt", "Se", "Se", "Pt", "Se", "Se", "Pt", "Se", "Se", "Pt", "Se", "Se", "Pt", "Se", "Se", "Pt", "Se", "Se", "Pt", "Se", "Se", "Pt", "Se", "Se", "Pt", "Se", "Se", "Pt", "Se", "Se", "Pt", "Se", "Se", "Se", "Se", "Se", "Se", "Se", "Se", "Se", "Se", "Se", "Se", "Se", "Se", "Se", "Se", "Se", "Ta", "Ta", "Ta", "Ta", "Ta", "Ta", "Ta", "Ta", "Ta", "Ta", "Ta", "Ta", "Ta", "Ta", "Ta", "Ta", "Ta", "Ta", "Ta", "Ta", "Ta", "Ta", "Ta", "Ta", "Ta", "Ta", "Ta", "Ta", "Ta", "Ta", "Ta", "Ta", "Ta", "Ta", "Ta", "Ta", "Ta", "Ta", "Ta", "Ta", "Ta", "Ta", "Ta", "Ta", "Ta", "Ta", "Ta", "Ta", "Ta", "Ta", "Ta", "Ta", "Ta", "Ta", "Ta", "Ta", "Ta", "Ta", "Ta", "Ta", "Se", "Se", "Se", "Se", "Se", "Se", "Se", "Se", "Se", "Se", "Se", "Se", "Se", "Se", "Se"], "positions_A": [[-18.985, 6.422, 18.837], [-18.998, 8.539, 20.187], [-17.128, 7.507, 17.546], [-20.83, 9.601, 18.844], [-20.848, 11.725, 20.191], [-18.983, 10.695, 17.557], [-15.308, 6.438, 18.903], [-15.322, 8.56, 20.243], [-13.453, 7.497, 17.6], [-17.149, 9.624, 18.888], [-17.183, 11.742, 20.246], [-15.288, 10.705, 17.619], [-19.0, 12.81, 18.884], [-19.011, 14.946, 20.21], [-17.142, 13.879, 17.599], [-11.62, 6.422, 18.931], [-11.605, 8.55, 20.257], [-9.788, 7.463, 17.58], [-13.459, 9.618, 18.935], [-13.474, 11.738, 20.286], [-11.614, 10.672, 17.621], [-15.315, 12.814, 18.951], [-15.324, 14.955, 20.268], [-13.47, 13.857, 17.643], [-7.931, 6.398, 18.88], [-7.898, 8.528, 20.202], [-6.107, 7.451, 17.519], [-9.764, 9.594, 18.901], [-9.752, 11.715, 20.246], [-7.938, 10.65, 17.547], [-11.621, 12.79, 18.949], [-11.608, 14.934, 20.258], [-9.799, 13.826, 17.595], [-4.252, 6.404, 18.841], [-4.237, 8.535, 20.168], [-2.409, 7.479, 17.524], [-6.08, 9.589, 18.834], [-6.072, 11.706, 20.182], [-4.243, 10.671, 17.502], [-7.93, 12.774, 18.878], [-7.919, 14.911, 20.199], [-6.106, 13.842, 17.534], [-14.48, 3.828, 14.299], [-11.169, 4.473, 14.279], [-7.86, 5.117, 14.297], [-4.542, 5.752, 14.327], [-1.219, 6.382, 14.33], [-13.881, 0.637, 14.286], [-10.57, 1.281, 14.293], [-7.254, 1.926, 14.326], [-3.93, 2.558, 14.336], [-0.611, 3.188, 14.311], [-13.263, -2.555, 14.336], [-9.945, -1.909, 14.334], [-6.628, -1.266, 14.337], [-3.314, -0.632, 14.332], [-0.002, -0.0, 14.334], [-16.461, 5.107, 13.08], [-13.142, 5.752, 13.071], [-9.822, 6.397, 13.068], [-6.507, 7.03, 13.073], [-3.193, 7.66, 13.08], [-15.847, 1.916, 13.067], [-12.527, 2.553, 13.055], [-9.207, 3.194, 13.062], [-5.891, 3.833, 13.076], [-2.58, 4.47, 13.08], [-15.232, -1.285, 13.071], [-11.914, -0.645, 13.071], [-8.592, 0.002, 13.078], [-5.28, 0.645, 13.082], [-1.966, 1.277, 13.077], [-14.491, 3.828, 11.423], [-11.174, 4.468, 11.418], [-7.859, 5.108, 11.424], [-4.544, 5.744, 11.432], [-1.228, 6.38, 11.432], [-13.879, 0.634, 11.42], [-10.562, 1.274, 11.421], [-7.245, 1.915, 11.43], [-3.929, 2.552, 11.434], [-0.614, 3.188, 11.427], [-13.265, -2.555, 11.433], [-9.946, -1.914, 11.431], [-6.629, -1.274, 11.434], [-3.315, -0.637, 11.434], [-0.002, -0.002, 11.435], [-16.457, 5.105, 9.879], [-13.141, 5.744, 9.879], [-9.825, 6.382, 9.879], [-6.509, 7.02, 9.879], [-3.193, 7.658, 9.879], [-15.843, 1.914, 9.879], [-12.527, 2.553, 9.879], [-9.211, 3.191, 9.879], [-5.895, 3.829, 9.879], [-2.579, 4.467, 9.879], [-15.229, -1.276, 9.879], [-11.913, -0.638, 9.879], [-8.597, 0.0, 9.879], [-5.281, 0.638, 9.879], [-1.965, 1.276, 9.879], [-14.492, 3.829, 8.244], [-11.176, 4.467, 8.244], [-7.86, 5.105, 8.244], [-4.544, 5.744, 8.244], [-1.228, 6.382, 8.244], [-13.878, 0.638, 8.244], [-10.562, 1.276, 8.244], [-7.246, 1.914, 8.244], [-3.93, 2.553, 8.244], [-0.614, 3.191, 8.244], [-13.264, -2.553, 8.244], [-9.948, -1.914, 8.244], [-6.632, -1.276, 8.244], [-3.316, -0.638, 8.244], [0.0, 0.0, 8.244], [-16.457, 5.105, 7.0], [-13.141, 5.744, 7.0], [-9.825, 6.382, 7.0], [-6.509, 7.02, 7.0], [-3.193, 7.658, 7.0], [-15.843, 1.914, 7.0], [-12.527, 2.553, 7.0], [-9.211, 3.191, 7.0], [-5.895, 3.829, 7.0], [-2.579, 4.467, 7.0], [-15.229, -1.276, 7.0], [-11.913, -0.638, 7.0], [-8.597, 0.0, 7.0], [-5.281, 0.638, 7.0], [-1.965, 1.276, 7.0]]}, "structure_after_dft": {"cell_A": [[-1.842, 9.572, 0.0], [-16.58, -3.191, 0.0], [0.0, 0.0, 27.286]], "symbols": ["Pt", "Se", "Se", "Pt", "Se", "Se", "Pt", "Se", "Se", "Pt", "Se", "Se", "Pt", "Se", "Se", "Pt", "Se", "Se", "Pt", "Se", "Se", "Pt", "Se", "Se", "Pt", "Se", "Se", "Pt", "Se", "Se", "Pt", "Se", "Se", "Pt", "Se", "Se", "Pt", "Se", "Se", "Pt", "Se", "Se", "Se", "Se", "Se", "Se", "Se", "Se", "Se", "Se", "Se", "Se", "Se", "Se", "Se", "Se", "Se", "Ta", "Ta", "Ta", "Ta", "Ta", "Ta", "Ta", "Ta", "Ta", "Ta", "Ta", "Ta", "Ta", "Ta", "Ta", "Ta", "Ta", "Ta", "Ta", "Ta", "Ta", "Ta", "Ta", "Ta", "Ta", "Ta", "Ta", "Ta", "Ta", "Ta", "Ta", "Ta", "Ta", "Ta", "Ta", "Ta", "Ta", "Ta", "Ta", "Ta", "Ta", "Ta", "Ta", "Ta", "Ta", "Ta", "Ta", "Ta", "Ta", "Ta", "Ta", "Ta", "Ta", "Ta", "Ta", "Ta", "Ta", "Ta", "Ta", "Ta", "Se", "Se", "Se", "Se", "Se", "Se", "Se", "Se", "Se", "Se", "Se", "Se", "Se", "Se", "Se"], "positions_A": [[-18.986, 6.425, 18.835], [-19.002, 8.542, 20.175], [-17.123, 7.506, 17.544], [-20.827, 9.606, 18.829], [-20.854, 11.725, 20.172], [-18.97, 10.703, 17.545], [-15.309, 6.438, 18.913], [-15.319, 8.562, 20.241], [-13.459, 7.492, 17.597], [-17.148, 9.625, 18.89], [-17.182, 11.74, 20.243], [-15.287, 10.705, 17.614], [-19.0, 12.813, 18.886], [-19.017, 14.946, 20.21], [-17.143, 13.883, 17.6], [-11.622, 6.421, 18.927], [-11.599, 8.551, 20.242], [-9.799, 7.457, 17.558], [-13.458, 9.616, 18.931], [-13.465, 11.738, 20.272], [-11.619, 10.669, 17.601], [-15.316, 12.813, 18.954], [-15.32, 14.952, 20.268], [-13.48, 13.857, 17.63], [-7.934, 6.4, 18.86], [-7.898, 8.53, 20.174], [-6.108, 7.452, 17.492], [-9.765, 9.594, 18.881], [-9.747, 11.718, 20.211], [-7.938, 10.648, 17.515], [-11.622, 12.791, 18.93], [-11.602, 14.932, 20.237], [-9.804, 13.828, 17.564], [-4.254, 6.408, 18.825], [-4.245, 8.538, 20.148], [-2.403, 7.485, 17.514], [-6.081, 9.592, 18.813], [-6.074, 11.711, 20.149], [-4.235, 10.674, 17.482], [-7.929, 12.779, 18.848], [-7.922, 14.911, 20.168], [-6.098, 13.849, 17.507], [-14.481, 3.821, 14.324], [-11.169, 4.47, 14.306], [-7.858, 5.116, 14.314], [-4.543, 5.748, 14.339], [-1.221, 6.373, 14.346], [-13.885, 0.63, 14.311], [-10.574, 1.279, 14.317], [-7.257, 1.926, 14.342], [-3.934, 2.556, 14.351], [-0.615, 3.182, 14.329], [-13.266, -2.56, 14.347], [-9.946, -1.911, 14.347], [-6.628, -1.266, 14.346], [-3.314, -0.635, 14.34], [-0.002, -0.007, 14.343], [-16.459, 5.1, 13.086], [-13.141, 5.748, 13.082], [-9.822, 6.396, 13.078], [-6.508, 7.03, 13.078], [-3.193, 7.656, 13.084], [-15.846, 1.909, 13.078], [-12.528, 2.55, 13.069], [-9.209, 3.193, 13.073], [-5.892, 3.831, 13.086], [-2.58, 4.465, 13.089], [-15.233, -1.288, 13.079], [-11.914, -0.646, 13.082], [-8.594, 0.004, 13.089], [-5.281, 0.647, 13.09], [-1.969, 1.275, 13.084], [-14.492, 3.828, 11.439], [-11.175, 4.47, 11.435], [-7.858, 5.11, 11.437], [-4.543, 5.745, 11.444], [-1.229, 6.38, 11.444], [-13.881, 0.633, 11.436], [-10.562, 1.274, 11.438], [-7.245, 1.916, 11.443], [-3.931, 2.553, 11.446], [-0.617, 3.187, 11.44], [-13.265, -2.556, 11.445], [-9.947, -1.912, 11.444], [-6.63, -1.27, 11.444], [-3.316, -0.636, 11.443], [-0.002, -0.003, 11.444], [-16.457, 5.105, 9.889], [-13.141, 5.744, 9.889], [-9.825, 6.382, 9.889], [-6.509, 7.02, 9.889], [-3.193, 7.658, 9.889], [-15.843, 1.914, 9.889], [-12.527, 2.553, 9.889], [-9.211, 3.191, 9.889], [-5.895, 3.829, 9.889], [-2.579, 4.467, 9.889], [-15.229, -1.276, 9.889], [-11.913, -0.638, 9.889], [-8.597, 0.0, 9.889], [-5.281, 0.638, 9.889], [-1.965, 1.276, 9.889], [-14.492, 3.829, 8.256], [-11.176, 4.467, 8.256], [-7.86, 5.105, 8.256], [-4.544, 5.744, 8.256], [-1.228, 6.382, 8.256], [-13.878, 0.638, 8.256], [-10.562, 1.276, 8.256], [-7.246, 1.914, 8.256], [-3.93, 2.553, 8.256], [-0.614, 3.191, 8.256], [-13.264, -2.553, 8.256], [-9.948, -1.914, 8.256], [-6.632, -1.276, 8.256], [-3.316, -0.638, 8.256], [0.0, 0.0, 8.256], [-16.457, 5.105, 7.001], [-13.141, 5.744, 7.001], [-9.825, 6.382, 7.001], [-6.509, 7.02, 7.001], [-3.193, 7.658, 7.001], [-15.843, 1.914, 7.001], [-12.527, 2.553, 7.001], [-9.211, 3.191, 7.001], [-5.895, 3.829, 7.001], [-2.579, 4.467, 7.001], [-15.229, -1.276, 7.001], [-11.913, -0.638, 7.001], [-8.597, 0.0, 7.001], [-5.281, 0.638, 7.001], [-1.965, 1.276, 7.001]]}}, {"contact_thickness": "1 layer", "contact_strains": [0.0379, -0.0013], "area_A2": 176.35, "weight": 0.47, "values": {"electron_barrier_eV": 0.391, "hole_barrier_eV": 1.35, "work_function_of_slab_underside_eV": 3.849, "vacuum_level_change_on_adding_sheet_eV": 0.671, "rigid_work_of_separation_J_per_m2": 0.344, "spacing_between_outer_planes_A": 3.251}, "largest_force_eV_per_A": 0.016, "structure_from_learned_potential": {"cell_A": [[-11.053, 0.0, 0.0], [5.527, -15.954, 0.0], [0.0, 0.0, 27.038]], "symbols": ["Pt", "Se", "Se", "Pt", "Se", "Se", "Pt", "Se", "Se", "Pt", "Se", "Se", "Pt", "Se", "Se", "Pt", "Se", "Se", "Pt", "Se", "Se", "Pt", "Se", "Se", "Pt", "Se", "Se", "Pt", "Se", "Se", "Pt", "Se", "Se", "Pt", "Se", "Se", "Pt", "Se", "Se", "Pt", "Se", "Se", "Pt", "Se", "Se", "Se", "Se", "Se", "Se", "Se", "Se", "Se", "Se", "Se", "Se", "Se", "Se", "Se", "Se", "Se", "Ta", "Ta", "Ta", "Ta", "Ta", "Ta", "Ta", "Ta", "Ta", "Ta", "Ta", "Ta", "Ta", "Ta", "Ta", "Ta", "Ta", "Ta", "Ta", "Ta", "Ta", "Ta", "Ta", "Ta", "Ta", "Ta", "Ta", "Ta", "Ta", "Ta", "Ta", "Ta", "Ta", "Ta", "Ta", "Ta", "Ta", "Ta", "Ta", "Ta", "Ta", "Ta", "Ta", "Ta", "Ta", "Ta", "Ta", "Ta", "Ta", "Ta", "Ta", "Ta", "Ta", "Ta", "Ta", "Ta", "Ta", "Ta", "Ta", "Ta", "Se", "Se", "Se", "Se", "Se", "Se", "Se", "Se", "Se", "Se", "Se", "Se", "Se", "Se", "Se"], "positions_A": [[-12.991, -13.32, 18.678], [-12.985, -11.16, 19.956], [-11.159, -12.286, 17.318], [-14.832, -10.123, 18.607], [-14.803, -7.983, 19.906], [-12.996, -9.086, 17.246], [-16.652, -6.93, 18.579], [-16.632, -4.825, 19.94], [-14.811, -5.863, 17.246], [-18.484, -3.739, 18.64], [-18.491, -1.635, 20.019], [-16.643, -2.665, 17.328], [-9.312, -13.32, 18.664], [-9.32, -11.165, 19.958], [-7.472, -12.266, 17.345], [-11.149, -10.127, 18.588], [-11.135, -7.991, 19.897], [-9.306, -9.065, 17.261], [-12.967, -6.937, 18.551], [-12.956, -4.837, 19.919], [-11.12, -5.844, 17.244], [-14.798, -3.75, 18.609], [-14.808, -1.651, 19.992], [-12.956, -2.651, 17.307], [-16.655, -0.561, 18.684], [-16.671, 1.574, 20.014], [-14.822, 0.505, 17.352], [-5.629, -13.309, 18.698], [-5.627, -11.147, 19.977], [-3.795, -12.285, 17.354], [-7.468, -10.116, 18.617], [-7.452, -7.975, 19.921], [-5.631, -9.074, 17.282], [-9.287, -6.926, 18.572], [-9.284, -4.823, 19.942], [-7.438, -5.842, 17.276], [-11.119, -3.74, 18.615], [-11.143, -1.642, 20.007], [-9.266, -2.64, 17.35], [-12.978, -0.555, 18.677], [-13.008, 1.576, 20.021], [-11.131, 0.523, 17.394], [-9.291, -0.548, 18.712], [-9.306, 1.592, 20.038], [-7.454, 0.498, 17.388], [-6.644, -2.116, 14.076], [-3.315, -1.061, 14.091], [0.006, -0.002, 14.054], [-5.532, -5.31, 14.088], [-2.211, -4.253, 14.088], [1.098, -3.19, 14.063], [-4.412, -8.503, 14.079], [-1.104, -7.44, 14.084], [2.209, -6.382, 14.082], [-3.306, -11.692, 14.058], [0.006, -10.629, 14.091], [3.33, -9.575, 14.085], [-2.212, -14.879, 14.056], [1.112, -13.822, 14.093], [4.44, -12.767, 14.066], [-8.843, -1.06, 12.879], [-5.523, 0.005, 12.89], [3.315, -14.888, 12.888], [-7.739, -4.251, 12.887], [-4.421, -3.187, 12.892], [-1.11, -2.126, 12.885], [-6.63, -7.442, 12.892], [-3.314, -6.377, 12.891], [-0.003, -5.316, 12.888], [-5.522, -10.631, 12.885], [-2.204, -9.567, 12.886], [1.106, -8.506, 12.892], [-4.417, -13.823, 12.878], [-1.097, -12.756, 12.886], [2.213, -11.696, 12.892], [-6.634, -2.128, 11.285], [-3.316, -1.066, 11.292], [0.001, -0.003, 11.276], [-5.526, -5.319, 11.291], [-2.211, -4.257, 11.291], [1.103, -3.194, 11.28], [-4.418, -8.509, 11.286], [-1.105, -7.446, 11.289], [2.209, -6.384, 11.288], [-3.312, -11.7, 11.278], [0.001, -10.636, 11.292], [3.318, -9.574, 11.29], [-2.21, -14.89, 11.277], [1.107, -13.828, 11.292], [4.425, -12.766, 11.281], [-8.843, -1.064, 9.772], [-5.527, 0.0, 9.772], [3.316, -14.89, 9.772], [-7.737, -4.254, 9.772], [-4.421, -3.191, 9.772], [-1.105, -2.127, 9.772], [-6.632, -7.445, 9.772], [-3.316, -6.382, 9.772], [0.0, -5.318, 9.772], [-5.527, -10.636, 9.772], [-2.211, -9.572, 9.772], [1.105, -8.509, 9.772], [-4.421, -13.827, 9.772], [-1.105, -12.763, 9.772], [2.211, -11.7, 9.772], [-6.632, -2.127, 8.182], [-3.316, -1.064, 8.182], [0.0, 0.0, 8.182], [-5.527, -5.318, 8.182], [-2.211, -4.254, 8.182], [1.105, -3.191, 8.182], [-4.421, -8.509, 8.182], [-1.105, -7.445, 8.182], [2.211, -6.382, 8.182], [-3.316, -11.7, 8.182], [0.0, -10.636, 8.182], [3.316, -9.572, 8.182], [-2.211, -14.89, 8.182], [1.105, -13.827, 8.182], [4.421, -12.763, 8.182], [-8.843, -1.064, 7.0], [-5.527, 0.0, 7.0], [3.316, -14.89, 7.0], [-7.737, -4.254, 7.0], [-4.421, -3.191, 7.0], [-1.105, -2.127, 7.0], [-6.632, -7.445, 7.0], [-3.316, -6.382, 7.0], [0.0, -5.318, 7.0], [-5.527, -10.636, 7.0], [-2.211, -9.572, 7.0], [1.105, -8.509, 7.0], [-4.421, -13.827, 7.0], [-1.105, -12.763, 7.0], [2.211, -11.7, 7.0]]}, "structure_after_dft": {"cell_A": [[-11.053, 0.0, 0.0], [5.527, -15.954, 0.0], [0.0, 0.0, 27.038]], "symbols": ["Pt", "Se", "Se", "Pt", "Se", "Se", "Pt", "Se", "Se", "Pt", "Se", "Se", "Pt", "Se", "Se", "Pt", "Se", "Se", "Pt", "Se", "Se", "Pt", "Se", "Se", "Pt", "Se", "Se", "Pt", "Se", "Se", "Pt", "Se", "Se", "Pt", "Se", "Se", "Pt", "Se", "Se", "Pt", "Se", "Se", "Pt", "Se", "Se", "Se", "Se", "Se", "Se", "Se", "Se", "Se", "Se", "Se", "Se", "Se", "Se", "Se", "Se", "Se", "Ta", "Ta", "Ta", "Ta", "Ta", "Ta", "Ta", "Ta", "Ta", "Ta", "Ta", "Ta", "Ta", "Ta", "Ta", "Ta", "Ta", "Ta", "Ta", "Ta", "Ta", "Ta", "Ta", "Ta", "Ta", "Ta", "Ta", "Ta", "Ta", "Ta", "Ta", "Ta", "Ta", "Ta", "Ta", "Ta", "Ta", "Ta", "Ta", "Ta", "Ta", "Ta", "Ta", "Ta", "Ta", "Ta", "Ta", "Ta", "Ta", "Ta", "Ta", "Ta", "Ta", "Ta", "Ta", "Ta", "Ta", "Ta", "Ta", "Ta", "Se", "Se", "Se", "Se", "Se", "Se", "Se", "Se", "Se", "Se", "Se", "Se", "Se", "Se", "Se"], "positions_A": [[-12.989, -13.321, 18.705], [-12.987, -11.164, 19.979], [-11.153, -12.285, 17.346], [-14.833, -10.127, 18.635], [-14.808, -7.983, 19.917], [-12.996, -9.093, 17.267], [-16.658, -6.934, 18.594], [-16.638, -4.826, 19.939], [-14.816, -5.868, 17.254], [-18.49, -3.742, 18.645], [-18.491, -1.642, 20.02], [-16.645, -2.663, 17.333], [-9.31, -13.317, 18.702], [-9.322, -11.162, 19.989], [-7.47, -12.267, 17.378], [-11.151, -10.127, 18.622], [-11.14, -7.985, 19.914], [-9.306, -9.072, 17.286], [-12.973, -6.937, 18.57], [-12.961, -4.834, 19.924], [-11.125, -5.845, 17.254], [-14.803, -3.749, 18.62], [-14.81, -1.654, 20.001], [-12.96, -2.642, 17.318], [-16.655, -0.561, 18.701], [-16.671, 1.568, 20.034], [-14.818, 0.516, 17.377], [-5.627, -13.31, 18.731], [-5.624, -11.148, 20.004], [-3.795, -12.29, 17.377], [-7.47, -10.118, 18.652], [-7.455, -7.97, 19.935], [-5.634, -9.088, 17.3], [-9.294, -6.926, 18.591], [-9.288, -4.82, 19.943], [-7.444, -5.852, 17.282], [-11.125, -3.738, 18.627], [-11.141, -1.645, 20.016], [-9.272, -2.637, 17.352], [-12.978, -0.552, 18.702], [-13.003, 1.573, 20.049], [-11.133, 0.53, 17.413], [-9.292, -0.55, 18.726], [-9.3, 1.584, 20.057], [-7.452, 0.501, 17.403], [-6.652, -2.117, 14.079], [-3.325, -1.064, 14.093], [0.001, -0.007, 14.061], [-5.541, -5.31, 14.093], [-2.222, -4.256, 14.085], [1.095, -3.194, 14.062], [-4.415, -8.505, 14.082], [-1.104, -7.445, 14.077], [2.21, -6.385, 14.078], [-3.305, -11.695, 14.063], [0.012, -10.634, 14.083], [3.336, -9.579, 14.088], [-2.214, -14.881, 14.063], [1.112, -13.825, 14.091], [4.441, -12.772, 14.075], [-8.846, -1.062, 12.873], [-5.525, 0.002, 12.887], [3.314, -14.893, 12.884], [-7.741, -4.254, 12.883], [-4.431, -3.19, 12.892], [-1.119, -2.13, 12.879], [-6.627, -7.444, 12.889], [-3.323, -6.378, 12.887], [-0.008, -5.319, 12.878], [-5.518, -10.635, 12.882], [-2.204, -9.568, 12.879], [1.113, -8.51, 12.882], [-4.417, -13.826, 12.872], [-1.094, -12.759, 12.879], [2.222, -11.701, 12.886], [-6.633, -2.126, 11.275], [-3.318, -1.065, 11.28], [-0.002, -0.002, 11.268], [-5.528, -5.317, 11.28], [-2.214, -4.256, 11.277], [1.101, -3.193, 11.269], [-4.419, -8.507, 11.276], [-1.106, -7.445, 11.275], [2.21, -6.382, 11.276], [-3.312, -11.697, 11.269], [0.004, -10.634, 11.277], [3.318, -9.572, 11.278], [-2.208, -14.888, 11.268], [1.108, -13.826, 11.279], [4.423, -12.764, 11.273], [-8.843, -1.064, 9.78], [-5.527, 0.0, 9.78], [3.316, -14.89, 9.78], [-7.737, -4.254, 9.78], [-4.421, -3.191, 9.78], [-1.105, -2.127, 9.78], [-6.632, -7.445, 9.78], [-3.316, -6.382, 9.78], [0.0, -5.318, 9.78], [-5.527, -10.636, 9.78], [-2.211, -9.572, 9.78], [1.105, -8.509, 9.78], [-4.421, -13.827, 9.78], [-1.105, -12.763, 9.78], [2.211, -11.7, 9.78], [-6.632, -2.127, 8.179], [-3.316, -1.064, 8.179], [0.0, 0.0, 8.179], [-5.527, -5.318, 8.179], [-2.211, -4.254, 8.179], [1.105, -3.191, 8.179], [-4.421, -8.509, 8.179], [-1.105, -7.445, 8.179], [2.211, -6.382, 8.179], [-3.316, -11.7, 8.179], [0.0, -10.636, 8.179], [3.316, -9.572, 8.179], [-2.211, -14.89, 8.179], [1.105, -13.827, 8.179], [4.421, -12.763, 8.179], [-8.843, -1.064, 6.977], [-5.527, 0.0, 6.977], [3.316, -14.89, 6.977], [-7.737, -4.254, 6.977], [-4.421, -3.191, 6.977], [-1.105, -2.127, 6.977], [-6.632, -7.445, 6.977], [-3.316, -6.382, 6.977], [0.0, -5.318, 6.977], [-5.527, -10.636, 6.977], [-2.211, -9.572, 6.977], [1.105, -8.509, 6.977], [-4.421, -13.827, 6.977], [-1.105, -12.763, 6.977], [2.211, -11.7, 6.977]]}}], "run_times": ["starting structure from the learned potential PET-MAD, 2 runs (132 to 135 atoms): 39 to 44 s each on 16 vCPUs (AMD EPYC, Intel Xeon).", "r²SCAN+rVV10 relaxation in our DFT code, 2 runs (132 to 135 atoms): 602 to 952 s each on 60 vCPUs (AMD EPYC, Intel Xeon).", "r²SCAN+rVV10 single point in our DFT code, 2 runs (132 to 135 atoms): 176 to 344 s each on 60 vCPUs (AMD EPYC).", "r²SCAN+rVV10 single points on the whole and its two parts in our DFT code, 2 runs (132 to 135 atoms): 234 to 389 s each on 60 vCPUs (AMD EPYC, Intel Xeon)."]}